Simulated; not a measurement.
{"formula": "HgMn4S8", "space_group": "P-1", "property": "altermagnetism and spin splitting", "method": {"name": "r²SCAN+rVV10", "program": "dft", "known_error": "Its classing of a given order agreed with a second analysis for all 137 antiferromagnets in our tests, so it is as sure as the calculated order and structure."}, "notes": ["These values belong to the calculated collinear order, which may well not be the real one, and another order would have others.", "The values leave out spin–orbit coupling.", "The remaining notes are on the crystal's structure and ground state.", "r²SCAN+rVV10 can give a metal moments that are too large, or that the real one lacks, and can choose the wrong order."], "caution": "The crystal's structure or ground state is in some doubt; see the notes after the results.", "values": {"is_altermagnet": false, "largest_spin_moment_within_a_sphere_μB": 3.45}, "structure": {"cell": {"a": 6.72, "b": 6.87, "c": 7.175, "alpha": 99.93, "beta": 103.44, "gamma": 118.57}, "sites": [["Hg", "1a", 0, 0, 0], ["Mn", "2i", 0.0026, 0.7494, 0.4923], ["Mn", "2i", 0.4952, 0.2226, 0.4954], ["S", "2i", 0.2238, 0.8104, 0.2812], ["S", "2i", 0.2453, 0.331, 0.3088], ["S", "2i", 0.2504, 0.1514, 0.6978], ["S", "2i", 0.2513, 0.6591, 0.6955]], "relaxed_in": "r²SCAN+rVV10", "starting_structure": "a calculated one from the Alexandria database"}, "ground_state": {"method": "r²SCAN+rVV10", "program": "dft", "energy_above_hull_meV_per_atom": 52, "magnetic_order": "antiferromagnetic"}, "notes_on_the_results": {"notes": ["In the calculated order, spins are opposed in all of the Mn2–Mn2 pairs at 3.10 Å and in all of the Mn1–Mn2 pairs at 3.27 Å. An element's sites are numbered as they come in the structure. The real crystal's pattern can be another.", "It isn't an altermagnet, since an inversion takes one spin's atoms to the other's, which makes the two spins' bands the same at every k-point. None of the orders that were searched is one.", "The remaining notes are on the crystal's structure and ground state.", "The crystal's relaxation moved far from the starting structure.", "The crystal's relaxation began in space group C2/m with 13 atoms in the primitive cell, and didn't keep that symmetry.", "The pattern of the opposed spins is in doubt, since the order that was lowest in rougher runs seems to lack a change of structure by which the ground state gained.", "The ground state's bands, in r²SCAN+rVV10, touch or overlap only slightly, and that functional can close a real gap."]}}